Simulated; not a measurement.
{"formula": "LiSm2OsO6", "space_group": "P2_1/c", "property": "Mössbauer parameters", "of": {"nucleus": "189Os"}, "method": {"name": "r²SCAN", "program": "our DFT code", "known_error": "These runs use our DFT code's usual PAW data, as the ground state did."}, "notes": ["The parameters are for atoms at rest. Velocities are for the γ ray of 36.2 keV. The coupling is eQVzz, for the ground level's tabulated quadrupole moment Q of +860 mb (Stone, IAEA, INDC(NDS)-0833, 2021).", "The hyperfine field rests on the calculated magnetic order, leaves out its orbital and dipolar parts, which can be as large, and isn't given as a value. It has hardly been tested at this nucleus, and may be several times off.", "The isomer shift is against a source of ¹⁸⁹Ir, from the density at the nucleus by a straight line that is fitted to the measured shifts of 5 sites. So few sites, none of them in an alloy, make the known error itself unsure, and three of them are complex ions, which we calculated in salts of our own choice. We haven't compared this nucleus's calculated couplings with measured ones. Any hyperfine field from the 4f moments of Sm is left out.", "Spin–orbit coupling is left out, which can move the gradients at and beside Os. In our tests it moved some heavy elements' by next to nothing, and Bi's in Bi₂Se₃ by over half.", "The gradients are those of the magnetic state, whose order, uneven filling of the orbitals or slight distortion can give a site a gradient or an asymmetry that the structure's symmetry forbids.", "The gradient at Os depends on how its open d shell is filled, which spin–orbit coupling, left out here, can change. In our tests on four salts of Fe with nearly degenerate d orbitals, the splittings were mostly 1.6 to 3 times too large.", "A range runs over a site's atoms, which the magnetic state makes differ.", "The remaining notes are on the crystal's structure and ground state.", "Sm is calculated as trivalent, with its 4f electrons held in the core, so their moment and levels are left out. Its PAW file is pslibrary's, regenerated with an added f projector that was set by agreement with VASP.", "Sm's empty 4f level may really lie below the conduction band, and narrow the gap.", "A non-collinear magnetic order, of which none was calculated, may be lower.", "With spin–orbit coupling a gap in r²SCAN is usually too narrow, so it needn't be nearer the real one than the gap without.", "The ground state's values with spin–orbit coupling are our DFT code's without it, plus the changes that VASP finds in r²SCAN, since our DFT code can't add it with our PAW files that hold 4f electrons in the core.", "The magnetic orders were compared without spin–orbit coupling, which is strong on Os, and can change which is lowest.", "r²SCAN can choose the wrong magnetic order, or give one to a crystal that really has none."], "caution": "The crystal's structure or ground state is in some doubt; see the notes after the results.", "values": {"sites": {"Os": {"isomer_shift_mm_per_s": -0.22, "quadrupole_coupling_mm_per_s": 2.6, "Vzz_1e21_V_per_m2": 3.65, "asymmetry": {"from": 0.71, "to": 0.73}, "Vzz_axis": "at 89° to its shortest bond (to O)", "contact_hyperfine_field_T": null}}}, "structure": {"cell": {"a": 5.367, "b": 5.762, "c": 9.295, "beta": 124.53}, "sites": [["Li", "2a", 0, 0, 0], ["Sm", "4e", 0.2301, 0.0739, 0.7487], ["Os", "2d", 0.5, 0, 0.5], ["O", "4e", 0.1505, 0.1835, 0.4499], ["O", "4e", 0.2669, 0.7097, 0.4442], ["O", "4e", 0.3598, 0.0347, 0.2552]], "relaxed_in": "r²SCAN", "starting_structure": "a calculated one from the Materials Project"}, "ground_state": {"method": "r²SCAN", "program": "our DFT code", "energy_above_hull_meV_per_atom": 0, "magnetic_order_without_4f_moments": "antiferromagnetic"}, "notes_on_the_results": {"notes": ["At Os the calculation gives a contact hyperfine field of size 102.0 T.", "By Löwdin's projections in our DFT code, Os's d orbitals hold 5.75 electrons, and dxy + dx²−y² − (dxz + dyz)/2 − dz² is 0.00, with z along the axis of Vzz. These counts move charge from anions to cations, so they compare only between sites with like neighbours, and to about 0.03 electron. A positive imbalance makes Vzz more positive, but uneven p orbitals, which aren't counted, often outweigh it.", "The remaining notes are on the crystal's structure and ground state.", "The ground state's band edges weren't searched for again with spin–orbit coupling, so its gap with that may be too wide.", "Without a U, the gap in r²SCAN of a compound with moments on an open d shell can be several times too narrow."]}, "run_times": {"this_property": ["Our DFT code, r²SCAN single point with electric field gradients (40 atoms, 96 k-points, spin-polarised): 3.8 min on 16 vCPUs (Intel Xeon).", "Our DFT code, r²SCAN single point (40 atoms, 96 k-points, spin-polarised): 1.8 min on 16 vCPUs (AMD EPYC).", "Together these used 89 vCPU-minutes."]}}